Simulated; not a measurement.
{"formula": "InGa", "space_group": "Pmmm", "property": "Bader charges", "method": {"name": "r²SCAN, with Bader's analysis of the density", "program": "our DFT code", "known_error": "In our tests on over 100 crystals, our DFT code's and VASP's mean charges of an element differed by 0.01 e in the median, and by about 0.3 e at most, in perchlorates, where our DFT code's match a calculation with all the electrons."}, "notes": ["A Bader charge is not an oxidation state: in a salt it's usually smaller, and in an alloy it also counts how the atoms share the space.", "Our own script averages the atoms' charges, and gives any maximum of the density on a bond between two like atoms of a non-metal or metalloid to those atoms.", "Electrons between the atoms, as in an electride, count as an atom's unless the density has a maximum there."], "values": {"mean_charges_e": {"In": 0.12, "Ga": -0.12}, "mean_basin_volumes_Å3": {"In": 23.2, "Ga": 21.1}}, "structure": {"cell": {"a": 3.194, "b": 3.291, "c": 4.213}, "sites": [["In", "1a", 0, 0, 0], ["Ga", "1h", 0.5, 0.5, 0.5]], "relaxed_in": "r²SCAN", "starting_structure": "a calculated one from the Alexandria database"}, "ground_state": {"method": "r²SCAN", "program": "our DFT code", "energy_above_hull_meV_per_atom": 105, "magnetic_order": "none"}, "notes_on_the_results": {"notes": ["The remaining notes are on the crystal's structure and ground state.", "The crystal's structure is within 0.1 Å of space group P4/mmm.", "Another structure of this formula, one from Alexandria in space group P2_1/m, lies 44 meV per atom below the crystal."]}, "run_times": {"this_property": ["Our DFT code, r²SCAN single point with Bader charges (2 atoms, 4,620 k-points): 23 s on 4 vCPUs (Intel Xeon)."]}}